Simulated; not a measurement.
{"formula": "Co3Pd3Pt2", "space_group": "Cmmm", "property": "orbital make-up of the electronic states", "method": {"name": "r²SCAN, with Löwdin's projections of the states", "program": "our DFT code", "known_error": "In our tests on 61 crystals, our DFT code and VASP agreed within 0.05 eV on a centre and 1 point on a share nine times in ten, but another choice of orbitals often changes a share by 10 to 60% of itself, and typically moves a centre by 0.1 eV, or by 0.3 for an early metal's d and 0.7 for a metal's p."}, "notes": ["Our DFT code projects the states on free atoms' orbitals, made orthogonal by Löwdin's method, and our own script averages over energy, so counts and shares are approximate.", "A shell's centre is the mean energy of the middle 80% of its filled states, over all its element's atoms, and its marks are the means around their 10% and 90% points. Its count includes its share of the bonds, so a formally empty shell has one too.", "Energies are from the Fermi level, and states are counted down to −12 eV. A shell may have gaps between its marks, so its centre is a mean and needn't be a level. Weight in a distant band can pull a mark far out, and the centre too.", "Densities of states are of both spins, and are converged to about 5%, except beside narrow peaks and in dips. Those at the Fermi level are averaged over about 0.1 eV, so beside a steep edge they take in its tail.", "The rest of the states lies in shells that aren't named, such as most elements' outer s, or in no orbital, as between the atoms. Most metals' empty p shells aren't projected on, so their neighbours' counts and shares take in part of that weight.", "These states are calculated without spin–orbit coupling, which would split Pt 5d.", "The remaining notes are on the crystal's structure and ground state.", "r²SCAN puts the magnetic metals Cr, Fe and Co too low in energy beside many of their compounds, so one that has been made can seem unstable, most of all where that element is among its competing phases.", "r²SCAN can give a metal moments that are too large, or that the real one lacks, and can choose the wrong order."], "values": {"filled_shells": {"Co 3d": {"electrons_per_atom": 7.6, "centre_eV": -2.8, "lower_mark_eV": -5.0, "upper_mark_eV": -0.7}, "Pd 4d": {"electrons_per_atom": 9.3, "centre_eV": -3.16, "lower_mark_eV": -5.5, "upper_mark_eV": -1.0}, "Pt 5d": {"electrons_per_atom": 9.0, "centre_eV": -3.49, "lower_mark_eV": -5.6, "upper_mark_eV": -1.1}}, "states_at_the_fermi_level_per_eV_per_atom": 0.58, "mean_states_per_eV_per_atom_in_ranges_from_the_fermi_level": {"−1.5 to 0 eV": 1.24, "−0.3 to 0 eV": 0.66, "0 to 0.3 eV": 0.74, "0 to 1.5 eV": 0.8}, "shares_at_the_fermi_level_percent": {"Co 3d": 41, "Pd 4d": 24, "Pt 5d": 19, "the rest": 16}, "states_at_the_fermi_level_per_eV_per_atom_of_its_element": {"Co 3d": 0.64, "Pd 4d": 0.37, "Pt 5d": 0.44}}, "structure": {"cell": {"a": 7.608, "b": 7.812, "c": 3.717}, "sites": [["Co", "2a", 0, 0, 0], ["Co", "4j", 0, 0.2468, 0.5], ["Pd", "2b", 0.5, 0, 0], ["Pd", "4h", 0.2384, 0, 0.5], ["Pt", "4e", 0.25, 0.25, 0]], "relaxed_in": "r²SCAN", "starting_structure": "a calculated one from the Open Quantum Materials Database"}, "ground_state": {"method": "r²SCAN", "program": "our DFT code", "energy_above_hull_meV_per_atom": 33, "magnetic_order": "ferromagnetic"}, "notes_on_the_results": {"notes": ["Within 1.5 eV of the Fermi level the density of states, per eV and atom and averaged over about 0.1 eV, is highest (1.79) at the lower end of that range. Within 1.5 eV of the Fermi level it is lowest (0.47) at the upper end of that range."]}, "run_times": {"this_property": ["Our DFT code, r²SCAN single point with density of states (8 atoms, 490 k-points, 2,592-point k-mesh for the density of states, spin-polarised): 60 s on 16 vCPUs (AMD EPYC)."]}}